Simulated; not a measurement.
{"formula": "BaAu2P4", "space_group": "Fddd", "property": "point defect", "of": {"defect": "Se on P's site"}, "method": {"name": "HSE06 supercell at one k-point, with the atoms held where r²SCAN left them after a search in PBEsol, and corrected for its size", "program": "VASP 6.6.1, with our DFT code for the band gap and the permittivities, and pydefect 0.10.1 for the correction", "known_error": "Twenty donors' levels were 0.13 eV from measured ones on average, but the eight deeper than 0.1 eV were 0.3 off and the worst 1.2."}, "notes": ["Charges from +1 to −1 were calculated, in a supercell of 56 atoms whose images lie 11.1 Å apart. There, at one mean-value k-point, away from Γ, VASP relaxed eight defect structures with PBEsol, and then, with r²SCAN, the best at each charge that the defect held. A relaxation stops, often at its first step in the second functional, once it is predicted to gain under 4 meV more in the first or 8 meV in the second, and that gain is counted. One that runs out of steps may have up to 50 meV left. The size correction (after Kumagai and Oba) uses a static permittivity of 14 to 24 by axis.", "Only the nearest neighbours are listed, so longer bonds may be left out.", "A shallow level's depth isn't the hybrid's own, since the model takes its mass and permittivity from the study in r²SCAN."], "caution": "The crystal's structure or ground state is in some doubt; see the notes after the results.", "values": {"host_band_gap_eV": 0.69, "stable_charges": [1, 0], "further_charges_may_be_stable": true, "transition_levels": [{"charges": "+1/0", "above_valence_band_eV": 0.67, "below_conduction_band_eV": 0.01, "kind": "shallow donor"}]}, "structure": {"origin_choice": 2, "cell": {"a": 6.456, "b": 9.061, "c": 22.313}, "sites": [["Ba", "8a", 0.125, 0.125, 0.125], ["Au", "16g", 0.125, 0.125, 0.2892], ["P", "32h", 0.0638, 0.0116, 0.546]], "relaxed_in": "r²SCAN", "starting_structure": "a measured one from the Crystallography Open Database"}, "ground_state": {"method": "r²SCAN", "program": "our DFT code", "energy_above_hull_meV_per_atom": 0, "magnetic_order": "none"}, "notes_on_the_results": {"notes": ["VASP then ran HSE06 on two of the defect's structures and on the perfect cell, with the atoms held. Those are the states that were stable in r²SCAN or might become so, and the hybrid hasn't tested any other charge. The valence-band top is the perfect cell's highest level, moved by r²SCAN's step from its k-point to the true top, and the gap of 0.7 eV is HSE06's by our DFT code. These values leave out spin–orbit coupling, which widens the ground state's gap by 0.05 eV.", "As the Fermi level rises through the gap, the defect's charge goes from +1 to 0. (+1/0) is shallow: no deeper state of its electron was found, and a hydrogen-like model with a calculated band mass of 0.33 free-electron masses binds it by roughly 0.012 eV. No negative state was found to be stable in the gap (but no starting structure put a second electron into the first one's distortion).", "Counting from the valence-band top, the study from r²SCAN's energies, in the same gap, has (+1/0) at 0.66 eV. That study's energy at a charge of 0 isn't plain r²SCAN's, whose self-interaction tends to spread a carrier. The trapped electron's energy is taken from its orbital, as calculated in the same structure without that carrier. Not all of that study's levels are settled.", "At a charge of +1, it has 2 P at 2.31 to 2.38 Å and 1 Au at 2.49 Å, where P had 2 P at 2.21 Å and 1 Au at 2.36 Å.", "At a charge of −1 the extra electrons spread widely from each of the search's usual starting structures that settled in PBEsol, whose conduction band lies too low. So three distorted starting structures were relaxed again at a k-point where that band lies 0.17 eV higher. The lowest structure that kept those electrons localised was relaxed in r²SCAN at the usual k-point, and kept them there too.", "The remaining notes are on the crystal's structure and ground state.", "In r²SCAN, a gap as narrow as this crystal's is often half the real one, or less."]}, "run_times": {"this_property": ["Our DFT code, r²SCAN single point (14 atoms, 32 k-points): 8 s on 4 vCPUs (AMD EPYC).", "Our DFT code, HSE06 single point with band energies (14 atoms, 63 k-points, bands at 5 k-points): 3.9 min on 16 vCPUs (AMD EPYC).", "Our DFT code, r²SCAN single point with band energies (14 atoms, 72 k-points, bands at 4 k-points): 14 s on 4 vCPUs (AMD EPYC).", "Our DFT code, r²SCAN DFPT Γ-point phonons, permittivity and Born charges with their ground state (14 atoms, 96 k-points, 280-point k-mesh for the density and further k-points of its own for the field's response): 2.0 min on 16 vCPUs (AMD EPYC).", "Our DFT code, r²SCAN DFPT Γ-point phonons with their ground state (14 atoms, 297 k-points): 1.8 min on 16 vCPUs (AMD EPYC).", "pydefect, finite-size charge corrections, 12 runs: 2 to 4 s each on 4 vCPUs, summing to 32 s.", "Its runs, timed or not, include those on the perfect crystal, and the semilocal search for the defect's structures."]}}